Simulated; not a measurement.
{"formula": "Ti4Rh3Pd2", "space_group": "C2/m", "property": "orbital make-up of the electronic states", "method": {"name": "r²SCAN, with Löwdin's projections of the states", "program": "our DFT code", "known_error": "In our tests on 61 crystals, our DFT code and VASP agreed within 0.05 eV on a centre and 1 point on a share nine times in ten, but another choice of orbitals often changes a share by 10 to 60% of itself, and typically moves a centre by 0.1 eV, or by 0.3 for an early metal's d and 0.7 for a metal's p."}, "notes": ["Our DFT code projects the states on free atoms' orbitals, made orthogonal by Löwdin's method, and our own script averages over energy, so counts and shares are approximate.", "A shell's centre is the mean energy of the middle 80% of its filled states, over all its element's atoms, and its marks are the means around their 10% and 90% points. Its count includes its share of the bonds, so a formally empty shell has one too.", "Energies are from the Fermi level, and states are counted down to −12 eV, or −17 for Ti 3d. A shell may have gaps between its marks, so its centre is a mean and needn't be a level. Weight in a distant band can pull a mark far out, and the centre too.", "Densities of states are of both spins, and are converged to about 5%, except beside narrow peaks and in dips. Those at the Fermi level are averaged over about 0.1 eV, so beside a steep edge they take in its tail.", "The rest of the states lies in shells that aren't named, such as most elements' outer s, or in no orbital, as between the atoms. Most metals' empty p shells aren't projected on, so their neighbours' counts and shares take in part of that weight."], "structure": {"cell": {"a": 8.319, "b": 4.044, "c": 8.164, "beta": 99.72}, "sites": [["Ti", "4i", 0.0289, 0, 0.346], ["Ti", "4i", 0.3444, 0, 0.1199], ["Rh", "2a", 0, 0, 0], ["Rh", "4i", 0.3417, 0, 0.4199], ["Pd", "4i", 0.3253, 0, 0.7888]], "relaxed_in": "r²SCAN", "starting_structure": "a calculated one from the Alexandria database"}, "values": {"filled_shells": {"Ti 3d": {"electrons_per_atom": 2.8, "centre_eV": -2.39, "lower_mark_eV": -4.8, "upper_mark_eV": -0.3}, "Rh 4d": {"electrons_per_atom": 8.3, "centre_eV": -3.0, "lower_mark_eV": -4.8, "upper_mark_eV": -1.5}, "Pd 4d": {"electrons_per_atom": 9.2, "centre_eV": -4.02, "lower_mark_eV": -5.1, "upper_mark_eV": -2.0}}, "states_at_the_fermi_level_per_eV_per_atom": 0.59, "mean_states_per_eV_per_atom_in_ranges_from_the_fermi_level": {"−1.5 to 0 eV": 0.66, "−0.3 to 0 eV": 0.68, "0 to 0.3 eV": 0.89, "0 to 1.5 eV": 1.21}, "shares_at_the_fermi_level_percent": {"Ti 3d": 60, "Rh 4d": 13, "Pd 4d": 7, "the rest": 20}, "states_at_the_fermi_level_per_eV_per_atom_of_its_element": {"Ti 3d": 0.8, "Rh 4d": 0.22, "Pd 4d": 0.19}}, "ground_state": {"method": "r²SCAN", "program": "our DFT code", "energy_above_hull_meV_per_atom": 103, "magnetic_order": "none"}, "notes_on_the_results": {"notes": ["Within 1.5 eV of the Fermi level the density of states, per eV and atom and averaged over about 0.1 eV, is highest (1.52) at +0.40 eV. Within 1.5 eV of the Fermi level it is lowest (0.56) at −1.20 eV."]}, "run_times": {"this_property": ["Our DFT code, r²SCAN single point with density of states (9 atoms, 500 k-points, 2,592-point k-mesh for the density of states): 67 s on 16 vCPUs (Intel Xeon)."]}}